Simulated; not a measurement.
{"material": "amorphous Si₅₃Al₂₉Ca₁₃Ti₅ oxide", "family": "silicate glasses and oxynitrides", "design": {"base": "Si", "second": "Al", "second_percent": 29, "third": "Ti", "third_percent": 5, "fourth": "Ca", "fourth_percent": 13, "nitrogen": 0}, "nominal_atomic_percent": {"Al": 10.64, "Ca": 4.77, "O": 63.3, "Si": 19.45, "Ti": 1.83}, "method": "One cell of this glass, which learned potentials quenched from the melt and DFT then relaxed. One cell's values scatter about the glass's. Springs kept the hot anions from pairing. So fast a quench leaves more disorder than a real glass has, and the composition may really crystallise or unmix. VASP then calculated the cells in r²SCAN+rVV10 at one k-point, without spin. A cell counts as relaxed if no force is over 0.15 eV/Å. A learned potential proposes how the ions follow a strain or a field, and directions in which it slides are pinned. That can leave one cell's modulus a fifth too high. The moduli are Voigt's averages, an upper bound. Neighbours are counted within 1.32 times the cation's usual distance to its three nearest anions, and their means are over the cations. The mean bond length averages each kind of bond's median. The formation energy is from the elements' crystals and molecules, whose runs had their own cutoff and k-meshes, with no correction. The electrons' responses are plain r²SCAN's. The spectrum is of independent electrons on a finer mesh, with the empty bands raised by HSE06's shift. Tauc's line is fitted where α is 30,000 to 200,000 per cm, and no gap is given where it ends well below the cells' lowest transitions. The index is at 633 nm, from ε∞ in a finite field, with that spectrum's dispersion.", "check_against_measurements": {"summary": "Against measurements on dense films and bulk glasses of oxides and oxynitrides, this method's mean error, and its root-mean-square error in a change, were: density 1% low and 5% (45 cases); Young's modulus 18% low and 21% (29 cases); index 1% high and 3% (34 cases); dielectric constant κ 3% low and 37% (76 cases); Tauc gap 13% low and 23% (31 cases, and 1 with no value). Over amorphous materials of all sorts, they were 1% high and 2% for 50 bond lengths, and 1% high and 13% for 53 coordination numbers. No formation energy or thermal conductivity was compared.", "properties": {"density": {"bar": "met", "least_change_taken_as_resolved": "12%"}, "Young's modulus": {"bar": "missed, with an error in a change of 21% (23% among films), against a bar of 11% and 64% for predicting no change", "least_change_taken_as_resolved": "26%"}, "refractive index": {"bar": "missed, with an error in a change of 4.1% among films, against a bar of 3.5% and 19% for predicting no change", "least_change_taken_as_resolved": "7%"}, "dielectric constant κ": {"bar": "missed, with an error in a change of 37% (45% among films), against a bar of 15% and 90% for predicting no change", "least_change_taken_as_resolved": "45%"}, "Tauc gap": {"bar": "missed, with an error in a change of 23%, against a bar of 9% and 39% for predicting no change", "least_change_taken_as_resolved": "26%"}, "mean bond length": {"bar": "missed, with an error in a change of 2.7% among films, against a bar of 2% and 22% for predicting no change", "least_change_taken_as_resolved": "4%"}, "mean coordination number": {"bar": "missed, with an error in a change of 13% (15% among films), against a bar of 10% and 69% for predicting no change", "least_change_taken_as_resolved": "17%"}}}, "atoms_in_the_cell": {"Al": 12, "Ca": 4, "O": 64, "Si": 20, "Ti": 1}, "density_g_per_cm3": 2.756, "youngs_modulus_gpa": 100.12, "mean_coordination": 4.514, "mean_bond_length_angstrom": 1.843, "formation_energy_ev_per_atom": -3.084, "static_dielectric_constant": 6.516, "refractive_index": 1.608, "tauc_gap_ev": 4.77, "bulk_modulus_gpa": 73.834, "shear_modulus_gpa": 39.293, "electronic_dielectric_constant": 2.547, "hse06_gap_between_levels_at_gamma_ev": 4.639, "failures": [], "structure_from_the_learned_potential": {"cubic_cell_side_angstrom": 10.863, "positions_angstrom": {"Al": [[8.318, 10.027, 5.846], [1.253, 9.012, 10.067], [5.76, 5.14, 8.137], [3.161, 10.862, 4.793], [2.683, 0.269, 0.439], [0.163, 4.611, 5.773], [3.021, 2.206, 8.752], [0.604, 5.161, 2.326], [8.531, 2.289, 1.175], [4.798, 9.766, 9.962], [1.375, 3.023, 10.748], [8.155, 4.626, 6.767]], "Ca": [[0.203, 2.294, 3.31], [10.735, 6.847, 7.994], [9.137, 6.256, 4.118], [0.777, 9.344, 5.733]], "O": [[4.5, 5.223, 3.226], [9.853, 5.619, 9.77], [7.32, 8.142, 8.303], [2.881, 9.527, 10.566], [6.967, 1.587, 0.92], [6.889, 6.004, 6.887], [6.431, 3.652, 7.332], [9.902, 1.217, 1.304], [2.926, 5.379, 5.238], [5.604, 8.055, 10.54], [0.143, 2.838, 5.736], [6.71, 6.621, 4.005], [6.134, 6.41, 1.556], [2.916, 3.706, 9.893], [4.653, 1.729, 8.422], [0.148, 3.257, 9.585], [3.609, 7.561, 4.07], [7.419, 10.823, 7.088], [0.981, 3.66, 1.468], [5.474, 8.968, 2.812], [6.818, 4.21, 2.869], [1.585, 0.804, 5.066], [8.827, 2.746, 2.904], [8.898, 3.9, 8.152], [2.181, 1.471, 10.135], [0.105, 0.589, 7.237], [5.27, 1.042, 2.771], [4.145, 9.311, 8.407], [2.067, 5.969, 2.692], [6.88, 10.37, 4.489], [0.396, 10.363, 10.668], [0.319, 7.58, 10.45], [4.521, 0.356, 0.397], [10.132, 6.141, 1.588], [5.512, 3.808, 9.554], [6.849, 2.083, 4.577], [4.615, 0.796, 5.187], [7.652, 8.299, 5.667], [6.468, 10.237, 9.618], [0.051, 4.746, 3.973], [3.744, 7.805, 1.481], [3.035, 9.612, 6.016], [1.549, 0.746, 1.728], [4.082, 5.291, 7.668], [0.69, 9.202, 8.392], [9.64, 9.278, 6.914], [8.192, 4.196, 5.067], [7.268, 1.73, 8.96], [4.177, 5.602, 0.131], [1.299, 5.236, 7.075], [2.192, 2.225, 7.277], [9.109, 10.68, 9.083], [6.55, 6.009, 9.462], [8.419, 8.504, 2.95], [9.552, 10.356, 4.555], [3.074, 9.961, 3.252], [4.611, 2.927, 0.956], [10.629, 7.993, 4.261], [9.684, 5.668, 6.347], [10.657, 9.694, 2.227], [5.227, 7.993, 6.481], [8.431, 7.548, 10.699], [8.727, 3.542, 0.019], [2.679, 7.396, 7.096]], "Si": [[6.76, 7.627, 6.857], [0.122, 0.071, 1.246], [3.199, 6.009, 3.784], [5.426, 1.492, 1.234], [7.078, 7.468, 9.781], [9.882, 6.743, 0.103], [4.873, 6.941, 0.705], [6.011, 2.575, 8.488], [6.029, 5.593, 2.956], [7.675, 3.266, 3.893], [3.809, 8.631, 7.032], [1.015, 1.653, 6.394], [3.88, 8.638, 2.891], [10.282, 10.222, 8.073], [2.821, 5.768, 6.815], [5.899, 0.833, 4.259], [9.842, 9.158, 3.489], [9.57, 3.967, 9.595], [7.522, 0.138, 8.689], [4.323, 4.028, 10.658]], "Ti": [[6.857, 8.533, 3.829]]}}, "structure_relaxed_by_dft": {"cubic_cell_side_angstrom": 10.846, "positions_angstrom": {"Al": [[8.304, 10.01, 5.822], [1.269, 8.984, 10.055], [5.755, 5.135, 8.118], [3.139, 0.006, 4.786], [2.674, 0.261, 0.45], [0.13, 4.59, 5.772], [3.036, 2.201, 8.738], [0.597, 5.167, 2.336], [8.508, 2.305, 1.168], [4.782, 9.75, 9.957], [1.39, 3.03, 10.735], [8.137, 4.621, 6.758]], "Ca": [[0.221, 2.295, 3.309], [10.701, 6.834, 7.985], [9.116, 6.262, 4.113], [0.777, 9.315, 5.698]], "O": [[4.475, 5.194, 3.189], [9.842, 5.633, 9.773], [7.326, 8.136, 8.276], [2.895, 9.501, 10.562], [6.957, 1.582, 0.927], [6.879, 5.993, 6.867], [6.438, 3.644, 7.319], [9.882, 1.242, 1.231], [2.942, 5.365, 5.226], [5.597, 8.055, 10.531], [0.115, 2.823, 5.747], [6.673, 6.6, 4.01], [6.129, 6.381, 1.546], [2.92, 3.712, 9.858], [4.67, 1.722, 8.425], [0.144, 3.261, 9.593], [3.657, 7.55, 4.064], [7.424, 10.817, 7.072], [1.005, 3.676, 1.472], [5.464, 8.98, 2.764], [6.809, 4.182, 2.878], [1.559, 0.797, 5.062], [8.831, 2.725, 2.9], [8.889, 3.919, 8.148], [2.21, 1.486, 10.139], [0.112, 0.578, 7.254], [5.26, 1.045, 2.785], [4.132, 9.284, 8.405], [2.036, 6.012, 2.71], [6.847, 10.334, 4.504], [0.444, 10.381, 10.608], [0.324, 7.583, 10.495], [4.516, 0.346, 0.415], [10.087, 6.124, 1.617], [5.535, 3.802, 9.549], [6.866, 2.058, 4.59], [4.591, 0.804, 5.195], [7.656, 8.276, 5.637], [6.451, 10.216, 9.6], [0.05, 4.733, 3.976], [3.73, 7.776, 1.479], [3.025, 9.595, 6.003], [1.531, 0.744, 1.737], [4.071, 5.254, 7.664], [0.684, 9.137, 8.383], [9.635, 9.259, 6.875], [8.21, 4.175, 5.066], [7.294, 1.726, 8.963], [4.165, 5.597, 0.113], [1.28, 5.221, 7.05], [2.2, 2.211, 7.267], [9.091, 10.605, 9.085], [6.522, 6.023, 9.436], [8.385, 8.476, 2.938], [9.524, 10.351, 4.514], [3.046, 9.944, 3.25], [4.594, 2.921, 0.959], [10.625, 7.995, 4.208], [9.659, 5.682, 6.335], [10.582, 9.681, 2.15], [5.228, 8.0, 6.459], [8.408, 7.554, 10.697], [8.69, 3.581, 0.038], [2.686, 7.369, 7.08]], "Si": [[6.76, 7.616, 6.831], [0.106, 0.087, 1.203], [3.2, 6.008, 3.774], [5.415, 1.488, 1.245], [7.064, 7.48, 9.762], [9.856, 6.749, 0.134], [4.867, 6.928, 0.698], [6.032, 2.568, 8.485], [6.013, 5.564, 2.951], [7.682, 3.245, 3.895], [3.801, 8.615, 7.02], [1.005, 1.644, 6.398], [3.871, 8.631, 2.873], [10.272, 10.178, 8.065], [2.812, 5.739, 6.804], [5.885, 0.829, 4.275], [9.811, 9.153, 3.442], [9.551, 3.984, 9.597], [7.519, 0.126, 8.68], [4.327, 4.022, 10.635]], "Ti": [[6.817, 8.511, 3.809]]}}, "run_times": ["melt and quench on the learned potential PET-MAD-S 1.6 (with VASP's single points, to correct its pressure), 6 runs (96 to 101 atoms): 7,523 to 9,959 s each on 4 vCPUs (AMD EPYC).", "r²SCAN+rVV10 relaxation in VASP, 6 runs (96 to 101 atoms): 307 to 896 s each on 16 vCPUs (AMD EPYC).", "r²SCAN response to a field in VASP, 4 runs (98 to 101 atoms): 1,435 to 2,311 s each on 16 vCPUs (AMD EPYC).", "r²SCAN+rVV10 force constants in VASP, 4 runs (98 to 101 atoms): 523 to 1,004 s each on 16 vCPUs (AMD EPYC, Intel Xeon).", "r²SCAN+rVV10 elastic constants in VASP, 6 runs (96 to 101 atoms): 723 to 2,056 s each on 16 vCPUs (AMD EPYC, Intel Xeon).", "HSE06 levels in VASP, 4 runs (98 to 101 atoms): 125 to 209 s each on 16 vCPUs (AMD EPYC, Intel Xeon).", "r²SCAN optical spectrum in VASP, 4 runs (98 to 101 atoms): 570 to 869 s each on 16 vCPUs (AMD EPYC, Intel Xeon).", "r²SCAN response to a field in VASP (again, by damped steps, as the Born charges had missed their sum rule), 2 runs (98 atoms): 1,581 to 3,052 s each on 16 vCPUs (AMD EPYC)."]}